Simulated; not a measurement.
{"formula": "CaCl2", "space_group": "Pbca", "property": "band gap", "method": {"name": "HSE06, without phonons or spin–orbit coupling, but for the values that name the coupling", "program": "dft"}, "notes": ["Coordinates of k are in the reciprocal axes of the conventional cell."], "values": {"band_gap_eV": 7.1, "gap_type": "direct", "valence_top_at": "Γ", "conduction_bottom_at": "Γ", "least_direct_gap_eV": 7.1, "band_gap_with_spin_orbit_eV": 7.09}, "measured": ["Measured on CaCl2 (Pnnm): band gap 10.5 eV (single crystal, XPS and quantum yield)."], "structure": {"cell": {"a": 6.672, "b": 13.074, "c": 6.894}, "sites": [["Ca", "8c", 0.2291, 0.1127, 0.0442], ["Cl", "8c", 0.0008, 0.0286, 0.7371], ["Cl", "8c", 0.1468, 0.7067, 0.3826]], "relaxed_in": "r²SCAN", "starting_structure": "a calculated one from the Materials Cloud three-dimensional crystals database, as copied in the data set Massive Atomic Diversity"}, "ground_state": {"method": "r²SCAN", "program": "dft", "energy_above_hull_meV_per_atom": 6, "band_gap_eV": 6.14, "magnetic_order": "none"}, "notes_on_the_results": {"notes": ["The valence bands are as high at a point near k = (0.04, 0.03, 0.13), to within 0.01 eV.", "The gap with spin–orbit coupling is HSE06's, less the 0.01 eV that the coupling takes from the gap in r²SCAN on this structure.", "The remaining notes are on the crystal's structure and ground state.", "The crystal lies 6 meV per atom above another structure of this formula, one from the Materials Project in space group Pbcn."], "on_the_method": {"known_error": "In our tests on 19 halides to which it gave over 6 eV, HSE06 was 2 eV narrower than the measured gap on average."}}, "run_times": {"this_property": ["HSE06 single point with band energies (24 atoms, 8 k-points, bands at 7 k-points): 47 s on 16 vCPUs (Intel Xeon Platinum 8175M).", "r²SCAN+SOC single point with band energies (24 atoms, 18 k-points, with a search for the band edges over many further k-points): 30 s on 16 vCPUs (AMD EPYC).", "Together these used 21 vCPU-minutes.", "Of these, the runs added for a study of the band edges with spin–orbit coupling (methods run: r²SCAN+SOC) used 8.0 vCPU-minutes.", "A calculation may also rest on runs that weren't added for it."]}}